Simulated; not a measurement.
{"formula": "Bi4V2O11", "space_group": "P2_1/c", "property": "band gap", "method": {"name": "HSE06, without phonons or spin–orbit coupling, but for the values that name the coupling", "program": "dft", "known_error": "In our tests on 25 oxides of early transition metals to which it gave 2 to 4 eV, HSE06 missed the measured gap, mostly an edge of absorption, by 0.4 eV on average, and was usually too wide."}, "notes": ["HSE06's band edges were sought on its k-mesh, at points where the ground state's bands lie at or near their edges, and where its own levels pointed to a narrower gap. So a place that symmetry doesn't fix is usually taken from those bands, and is only rough.", "The change that spin–orbit coupling makes to the gap is from HSE06 made self-consistent with it.", "Coordinates of k are in the reciprocal axes of the conventional cell."], "caution": "The crystal's structure or ground state is in some doubt; see the notes after the results.", "structure": {"cell": {"a": 8.013, "b": 11.342, "c": 5.7, "beta": 108.52}, "sites": [["Bi", "4e", 0.3385, 0.1267, 0.4811], ["Bi", "4e", 0.3391, 0.6256, 0.3879], ["V", "4e", 0.0184, 0.614, 0.7244], ["O", "2a", 0, 0, 0], ["O", "4e", 0.1136, 0.7256, 0.6288], ["O", "4e", 0.1632, 0.5551, 0.9837], ["O", "4e", 0.1885, 0.1523, 0.7741], ["O", "4e", 0.4946, 0.5059, 0.7468], ["O", "4e", 0.5076, 0.2465, 0.259]], "relaxed_in": "r²SCAN", "starting_structure": "a calculated one from the Alexandria database"}, "values": {"band_gap_eV": 3.55, "gap_type": "indirect, but nearly direct", "valence_top_at": "near k = (0, 0.11, 0.42)", "conduction_bottom_at": "Γ", "least_direct_gap_eV": 3.57, "least_direct_gap_at": "Γ", "band_gap_with_spin_orbit_eV": 3.44, "least_direct_gap_with_spin_orbit_eV": 3.46}, "ground_state": {"method": "r²SCAN", "program": "dft", "energy_above_hull_meV_per_atom": 6, "band_gap_eV": 2.67, "band_gap_with_spin_orbit_eV": 2.61, "magnetic_order": "none"}, "notes_on_the_results": {"notes": ["The remaining notes are on the crystal's structure and ground state.", "Such an estimate is often off by about 10 meV per atom. The estimate rests on a structure that a learned potential relaxed, and DFT didn't."]}, "run_times": {"this_property": ["HSE06 single point with band energies (34 atoms, 24 k-points, bands at 7 k-points): 52 s on 32 vCPUs (AMD EPYC).", "HSE06 single point with band energies (34 atoms, 8 k-points, bands at 1 k-point): 27 s on 16 vCPUs (AMD EPYC).", "HSE06+SOC single point with band energies (34 atoms, 8 k-points, bands at 1 k-point): 1.8 min on 32 vCPUs (AMD EPYC).", "Together these used 94 vCPU-minutes."]}}